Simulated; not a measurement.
{"formula": "Ag2PSe3", "space_group": "P2_12_12_1", "property": "point defect", "of": {"defect": "interstitial H"}, "method": {"name": "HSE06 supercell at one k-point, with the atoms held where r²SCAN left them after a search in PBEsol, and corrected for its size", "program": "VASP 6.6.1, with our DFT code for the band gap and the permittivities, and pydefect 0.10.1 for the correction", "known_error": "This sort of defect wasn't checked systematically, but donors' levels deeper than 0.1 eV were 0.3 eV from measured ones on average, and anion vacancies' 0.5 eV."}, "notes": ["Only its likeliest places were calculated, so a lower one may have been missed. Only the nearest neighbours are listed, so longer bonds may be left out.", "The remaining notes are on the crystal's structure and ground state.", "r²SCAN puts Cu's and Ag's filled d levels too high, so such a compound's gap is typically 0.6 to 1.1 eV too narrow, and can close."], "caution": "Some of these results are doubtful; see the notes after them.", "values": {"host_band_gap_eV": 1.87, "stable_charges": null, "transition_levels": [{"charges": "+1/-1", "above_valence_band_eV": null, "below_conduction_band_eV": null}]}, "structure": {"cell": {"a": 6.583, "b": 11.653, "c": 14.475}, "sites": [["Ag", "4a", 0.0325, 0.1966, 0.1094], ["Ag", "4a", 0.081, 0.3834, 0.6256], ["Ag", "4a", 0.0884, 0.6391, 0.6122], ["Ag", "4a", 0.2279, 0.2883, 0.3715], ["P", "4a", 0.07, 0.0049, 0.4558], ["P", "4a", 0.1112, 0.9707, 0.2991], ["Se", "4a", 0.0831, 0.6753, 0.0367], ["Se", "4a", 0.1103, 0.363, 0.9859], ["Se", "4a", 0.1288, 0.9868, 0.0187], ["Se", "4a", 0.1937, 0.4725, 0.2616], ["Se", "4a", 0.2051, 0.8831, 0.745], ["Se", "4a", 0.2364, 0.1962, 0.7867]], "relaxed_in": "r²SCAN", "starting_structure": "a measured one from the Crystallography Open Database"}, "ground_state": {"method": "r²SCAN", "program": "our DFT code", "energy_above_hull_meV_per_atom": 0, "magnetic_order": "none"}, "notes_on_the_results": {"notes": ["Charges from +1 to −1 were calculated, in a supercell of 96 atoms whose images lie 13.2 Å apart. There, at one mean-value k-point, away from Γ, VASP relaxed 14 defect structures with PBEsol, and then, with r²SCAN, the best at each charge that the defect held. A relaxation stops, often at its first step in the second functional, once it is predicted to gain under 4 meV more in the first or 8 meV in the second, and that gain is counted. One that runs out of steps may have up to 50 meV left. The size correction (after Kumagai and Oba) uses a static permittivity taken as 11.4 to 14.2 by axis. In our DFT code's perturbation theory with r²SCAN a polar vibration is too near zero in frequency to fix the permittivity, and that vibration is taken as real and very soft.", "VASP then ran HSE06 on two of the defect's structures and on the perfect cell, with the atoms held. Those are the states that were stable in r²SCAN or might become so, and the hybrid hasn't tested any other charge. The valence-band top is the perfect cell's highest level, moved by r²SCAN's step from its k-point to the true top, and the gap of 1.9 eV is HSE06's by our DFT code.", "As the Fermi level rises through the gap, the defect's charge seems to go from +1 to −1. (+1/−1) isn't settled: at a charge of 0, the search for a trapped hole found only one that is spread over many atoms, whose depth this method can't give. Whatever that state's energy, the charges +1 and −1 cross 0.85 eV above the valence-band top and 1.02 eV below the conduction-band bottom, so the acceptor level is at least that deep. The charge of +1 may not be stable at all, since the state at a charge of 0 may lie lower.", "Counting from the valence-band top, the study from r²SCAN's energies, in the same gap, has (+1/−1) unsettled at 0.84 eV.", "At a charge of +1, it has 1 Se at 1.49 Å, and one Ag atom has moved 1.2 Å away from it. At a charge of −1, it has 1 Se at 1.47 Å, and 2 Ag atoms have moved 1.2 Å off their sites.", "At a charge of −1 at least one starting structure didn't settle, or rearranged the whole cell, and is left out."]}, "run_times": {"this_property": ["Our DFT code, r²SCAN single point (48 atoms, 8 k-points): 75 s on 4 vCPUs (AMD EPYC).", "Our DFT code, HSE06 single point with band energies (48 atoms, 4 k-points, bands at 3 k-points): 8.9 min on 32 vCPUs (Intel Xeon).", "Our DFT code, r²SCAN single point with band energies (48 atoms, 30 k-points, bands at 4 k-points): 68 s on 16 vCPUs (AMD EPYC).", "Our DFT code, r²SCAN DFPT Γ-point phonons, permittivity and Born charges with their ground state (48 atoms, 24 k-points, further k-points of its own for the field's response): 25 min on 16 vCPUs (AMD EPYC).", "pydefect, finite-size charge corrections, 18 runs: 2 to 3 s each on 4 vCPUs, summing to 44 s.", "Its runs, timed or not, include those on the perfect crystal, and the semilocal search for the defect's structures."]}}